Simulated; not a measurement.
{"formula": "Y4RhGa", "space_group": "C2/c", "property": "orbital make-up of the electronic states", "method": {"name": "r²SCAN, with Löwdin's projections of the states", "program": "our DFT code", "known_error": "In our tests on 61 crystals, our DFT code and VASP agreed within 0.05 eV on a centre and 1 point on a share nine times in ten, but another choice of orbitals often changes a share by 10 to 60% of itself, and typically moves a centre by 0.1 eV, or by 0.3 for an early metal's d and 0.7 for a metal's p."}, "notes": ["Our DFT code projects the states on free atoms' orbitals, made orthogonal by Löwdin's method, and our own script averages over energy, so counts and shares are approximate.", "A shell's centre is the mean energy of the middle 80% of its filled states, over all its element's atoms, and its marks are the means around their 10% and 90% points. Its count includes its share of the bonds, so a formally empty shell has one too.", "Energies are from the Fermi level, and states are counted down to −12 eV, or −17 for Y 4d, Ga 4s and Ga 4p. A shell may have gaps between its marks, so its centre is a mean and needn't be a level. Weight in a distant band can pull a mark far out, and the centre too.", "Densities of states are of both spins, and are converged to about 5%, except beside narrow peaks and in dips. Those at the Fermi level are averaged over about 0.1 eV, so beside a steep edge they take in its tail.", "The rest of the states lies in shells that aren't named, such as most elements' outer s, or in no orbital, as between the atoms. Most metals' empty p shells aren't projected on, so their neighbours' counts and shares take in part of that weight.", "The d shell of Y is wide enough to take in part of the neighbours' states, so its weight in the filled states and at the Fermi level can be too high."], "caution": "The crystal's structure or ground state is in some doubt; see the notes after the results.", "values": {"filled_shells": {"Y 4d": {"electrons_per_atom": 2.0, "centre_eV": -1.6, "lower_mark_eV": -3.9, "upper_mark_eV": -0.3}, "Rh 4d": {"electrons_per_atom": 8.4, "centre_eV": -2.86, "lower_mark_eV": -3.5, "upper_mark_eV": -1.8}, "Ga 4s": {"electrons_per_atom": 1.2, "centre_eV": -6.25, "lower_mark_eV": -6.7, "upper_mark_eV": -4.1}, "Ga 4p": {"electrons_per_atom": 2.6, "centre_eV": -1.57, "lower_mark_eV": -3.2, "upper_mark_eV": -0.5}}, "states_at_the_fermi_level_per_eV_per_atom": 0.64, "mean_states_per_eV_per_atom_in_ranges_from_the_fermi_level": {"−1.5 to 0 eV": 0.77, "−0.3 to 0 eV": 0.71, "0 to 0.3 eV": 0.95, "0 to 1.5 eV": 1.03}, "shares_at_the_fermi_level_percent": {"Y 4d": 75, "Ga 4p": 7, "Rh 4d": 3, "Ga 4s": 1, "the rest": 14}, "states_at_the_fermi_level_per_eV_per_atom_of_its_element": {"Y 4d": 0.73, "Rh 4d": 0.12, "Ga 4s": 0.022, "Ga 4p": 0.26}}, "structure": {"cell": {"a": 8.922, "b": 13.434, "c": 6.183, "beta": 121.34}, "sites": [["Y", "8f", 0.1229, 0.1828, 0.0932], ["Y", "8f", 0.21, 0.4367, 0.3009], ["Rh", "4e", 0, 0.9998, 0.25], ["Ga", "4e", 0, 0.6308, 0.25]], "relaxed_in": "r²SCAN", "starting_structure": "a calculated one from the Alexandria database"}, "ground_state": {"method": "r²SCAN", "program": "our DFT code", "energy_above_hull_meV_per_atom": 68, "magnetic_order": "antiferromagnetic"}, "notes_on_the_results": {"notes": ["Within 1.5 eV of the Fermi level the density of states, per eV and atom and averaged over about 0.1 eV, is highest (1.17) at +0.70 eV. Within 1.5 eV of the Fermi level it is lowest (0.60) at the lower end of that range.", "The remaining notes are on the crystal's structure and ground state.", "Only some starts reach its moments, and DFT often gives such a metal moments that the real one lacks, so this one's may not be real."]}, "run_times": {"this_property": ["Our DFT code, r²SCAN single point with density of states, 2 runs (24 atoms, 90 k-points, 495-point k-mesh for the density of states, spin-polarised): 4.5 to 7.8 min each on 16 vCPUs (AMD EPYC)."]}}